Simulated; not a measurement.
{"title": "Selective deposition: Ru(tmm)(CO)₃ [tricarbonyl(trimethylenemethane)ruthenium] on a layer of the inhibitor benzaldehyde on bare Ru(0001)", "layer": {"each_molecule_binds_by": "benzaldehyde → C₇H₅O* + ½ H₂", "molecules_in_the_full_cell": 4, "molecules_per_nm2": 2.5, "note": "The layer is taken as given here, whether or not it would form and last at a process's temperature."}, "notation": "A star marks what is bound to the surface, and an inhibitor's group is written as its formula in square brackets.", "series": [{"series": "Selective deposition: Ru(tmm)(CO)₃ [tricarbonyl(trimethylenemethane)ruthenium] on a layer of benzaldehyde on each surface", "what_changes": "the surface"}, {"series": "Selective deposition: each precursor on a layer of benzaldehyde on bare Ru(0001)", "what_changes": "the precursor"}, {"series": "Selective deposition: Ru(tmm)(CO)₃ [tricarbonyl(trimethylenemethane)ruthenium] on a layer of each inhibitor on bare Ru(0001)", "what_changes": "the inhibitor"}], "method": {"slab": "The slab was cut from the bulk crystal, with 4 atomic layers. The lowest 2 are held at the bulk's places. Its pattern was then repeated in a wider cell. Learned potentials proposed the layer's packing. For this record DFT relaxed all but the 50 held atoms of the slab's 152 (Ru₁₀₀C₂₈H₂₀O₄), in a periodic cell of 13.49 by 13.49 Å at 120° (1.57 nm²) that is 27.5 Å high. Those atoms and that height are the full layer's.", "dft": "Plane-wave PAW DFT, with a cutoff of 540 eV (around which the plane waves fade out), a 2×2 mesh of k-points shifted from Γ by 0.5 and 0.5 of a step, Gaussian smearing of 0.2 eV and a dipole correction. Each gas is one molecule in a box, at the same cutoff. Structures were converged on r²SCAN+rVV10's own forces, to 0.05 eV/Å, or at worst 0.1, unless a doubt says otherwise, by our optimiser, in which a learned potential only chooses the next point. Each energy is then a single point with a search for lower electronic states, magnetic ones included. The values in optB88-vdW and rev-vdW-DF2 are such single points on r²SCAN+rVV10's structures, and not those methods' own minima or saddles.", "search": "The structures were proposed by the potential PET-MAD (PET-MAD-S 1.6, learned from r²SCAN without spin), with D3(BJ) added. For binding, the whole precursor was dropped on the layer from up to 32 starts, and the lowest were briefly annealed with the layer. A reaction's own start counts as bound too, unless the potential's way in to it has a hump that would hinder it. A lower start behind such a hump is noted, or listed as a reaction if it binds by over 1.8 eV. Each search's energies count from the lowest, in DFT, of a few forms of the layer alone, among them any lower one that it had itself made. These reactions were searched, unless a note says otherwise: up to three sorts with the face itself, at the roomiest places that the layer leaves, and the likeliest of a few sorts of attack on the inhibitor. For each, the precursor was lowered into the layer from up to 32 starts, held with its bonds half made, and annealed. The lowest structures were climbed to saddles, or scanned along those bonds. Where the top was low, the precursor was also drawn back out by stages, to look for a higher point on its way in. DFT then converged the best path's top and its products, but didn't follow the path between them. A saddle has a negative curvature in DFT along the reacting bonds, and may have soft unstable motions besides. Where none was reached, the top is a structure that springs held, without the springs' energy, which can lie above or below the true saddle. Where the way in has a top too, the values are for the one whose free energy at 500 K is estimated to be higher, and each rate takes whichever is higher by its own method and temperature. A second learned potential also annealed some of the best structures, and its structure is used where DFT found that clearly lower. A lower pose or path, or another reaction altogether, may exist.", "states": "All of these are r²SCAN+rVV10's, unless a key names another method. An atom's number is its place in the cell, and a bonded neighbour is any atom within about 1.3 times the sum of the covalent radii, which at a saddle can be a mere contact. Energies count from the surface before the step, with any arriving gas far away. Atoms' moments are Hirshfeld's. The dipole is the whole cell's, and is positive where its positive end is on top. The room above a site is the mean distance to the inhibitors' nearest heavy atom from points 1.5, 3 and 4.5 Å above it, each counted up to 6 Å. Positions are those of the precursor and the atoms that hold it, with the vacuum along +z.", "rates": "Rates are by transition-state theory, from each named method's energies on r²SCAN+rVV10's structures, with a value for each temperature. The spread is the range of the methods' logarithms. rev-vdW-DF2 and optB88-vdW are close kin, so their agreement shows little. Gases are ideal, with their translation, rigid rotation, symmetry number and spin. Estimated vibrations come from a rule of ours, which turns a gas's rigid motions into soft vibrations and is fitted to calculated ones, so their prefactors are only typical ones. On 919 calculated states, most of them outside that fit, it misses the free energy's thermal part by 12% on average (about 13-fold in a rate at 280 °C), and by far more with bulky ligands, so it's shifted to match a like calculated state where there is one. For a bulky precursor that is bonded or reacting on an insulator's layer, that shift instead comes from fits of ours to how tightly its structure is held, made on about 4,000 calculated states. With each face left out in turn, they miss those states' thermal part by 5% on average (about threefold in a rate at 250 °C). They're less sure in the most crowded states, and at a top that is no saddle. On a conductor's layer the same fits are used, and are less sure, since they were made on insulators. They're corrected there by half of their mean miss on the clean face, for that precursor or else for others. Every site is taken to cover 0.2 nm², to match the calculated one, to ignore its neighbours and to trap each molecule that strikes it while it's empty. Desorption follows from that by detailed balance. “At once” marks a constant over kT/h, about 10¹³ s⁻¹, where this theory fails and no spread is given. A reaction's rate is how fast an unreacted site is converted for good, if that were its only reaction. A product can fall back until its by-product leaves, or until a further step uses it up, which is assumed to take a second. Only the time that a site spends unreacted is counted, unless a reaction's note says otherwise, so a rate can exceed that step's. An H atom that splits off an arriving molecule on a metal is assumed not to return. The rate includes the wait for a molecule, so it can't exceed the collisions, and methods that all reach that limit may still differ on the barrier. Tunnelling, other conformers and a weakly bound molecule's free gliding are left out, so the spread isn't the whole error. These are single steps on an ideal face, and not rates of growth. An unbonded top on the way in has a loose molecule's estimate, plus 0.14 eV at 500 K, which is the mean excess of six such tops' own vibrations on oxides."}, "known_errors": ["This method's transition states missed our check against measurements: r²SCAN+rVV10 put 18 of 19, mostly of small molecules on silicon and metals, lower against the gas than experiments do, and was off by 0.38 eV on average (76% of their mean size, or 3.7 decades in a rate at 250 °C), and rev-vdW-DF2 by 0.30 eV (59%). A second check judged r²SCAN+rVV10's mean errors by pass marks that we fixed beforehand. Its measurements are mostly of small molecules, and its desorptions mostly of weakly bound ones, near 200 K. The 55 free-energy barriers to desorption from metals were 22% off, mostly too high, which passes, but is no better than guessing one value for all (rev-vdW-DF2 was 30% off, mostly too low, and misses). Without Au and Ag r²SCAN+rVV10's error is 32%, which would miss. The 31 on bare oxides and graphite were 18% off, which passes (rev-vdW-DF2 was 29% off, and misses). The 20 prefactors of desorption were 1.5 decades off, mostly too high, which only just passes, but is no better than guessing one value for all. The 16 free-energy barriers to a first reaction on metals were 26% off, mostly too low, which misses (rev-vdW-DF2 was 26% off, mostly too low, and misses). The 14 free-energy barriers to a layer's decomposition on metals were 51% off, mostly too high, which misses, and is no better than guessing one value for all (rev-vdW-DF2 was 50% off, and misses). The worst was four times too high, in a perfect layer that left its fragments no free site, and 3 more layers gave no value. The 10 chances that a precursor reacts at a collision were 4.2 decades off, too high in 8, which misses, and is no better than guessing one value for all (rev-vdW-DF2 was 4.0 decades off, too high in 8, and misses). About half of those references are our estimates from the dose that saturates a face, whereas the calculation is for its best site. The 12 chances that H₂ or CH₄ reacts at a collision with a metal were 1.6 decades off, too high in 12, which passes (rev-vdW-DF2 was 1.0 decades off, too high in 10, and passes). The 43 full layers' densities were 27% off, which misses. On metals the outcome was right for 42 of 43 molecules that react on heating, and 18 of 27 that leave whole, which misses. Another 5 of its slowest cases hadn't ended. No rate was checked for a precursor of Mo, Ru or Hf, on a native oxide, or for any precursor on a layer.", "The layer is one packing in a small periodic cell, on an ideal slab, and a missing molecule repeats in every cell. A real layer has a range of gaps, and boundaries and dirt, and can spread aside to make room. A co-reactant can also change it, as by hydrolysing a silane's remaining ligands. So these numbers don't say whether a real film grows. No barrier in a layer has been checked against a measurement.", "Forty cases on layers were searched again, from another seed and with twice the effort. In r²SCAN+rVV10, 76 bound states moved by 0.06 eV on average (5% of the binding), and three were lower by 0.2 to 0.9 eV. 126 reactions' tops moved by 0.15 eV (13% of their mean distance from the gas's level): 12 were lower by 0.2 to 1.3 eV, and 14 higher by 0.2 to 1.0. So the fastest rate at 250 °C moved over a hundredfold on 17 of 75 faces. Both searches share their potentials and their rules for sites, and can miss the same path.", "Outside the rates, energies are electronic ones, extrapolated to no smearing, with no zero-point, thermal or entropy terms and no spin–orbit coupling. They hold for this slab and coverage, and the slab's size wasn't varied for this case.", "These are calculated steps on ideal slabs, and no forecast of whether or where a film grows, even where the methods agree. A rule that we built on such steps called 22 of 50 published cases of selective deposition rightly (44%), where always saying “no selectivity” gets 25."], "on_the_full_layer": {"the_layer_alone": {"room_above_the_roomiest_site_Å": 2.3, "work_function_eV": 3.82, "dipole_e_Å": 1.12}, "binding": {"value": {"quantity": "adsorption energy of the whole precursor, which is negative where it binds", "eV": {"r²SCAN+rVV10": -0.76, "optB88-vdW": -0.86, "rev-vdW-DF2": -0.61}, "agreement": "The slab's 3 methods with dispersion agree on the sign, and span 0.25 eV, or 33% of r²SCAN+rVV10's value."}, "held_by": "no bond or hydrogen bond, going by distances", "shortest_distances_Å": {"its H to an inhibitor's H": 2.21}, "height_of_its_Ru_above_the_undisturbed_layer's_highest_heavy_atom_Å": 0.3, "bader_charge_of_the_bound_molecule_e": -0.01}, "reactions": [{"sort": "scission of its Ru–CO bond", "equation": "Ru(tmm)(CO)₃ → Ru(tmm)(CO)₂* + CO*"}, {"sort": "scission of one of its C–H bonds", "equation": "Ru(tmm)(CO)₃ → C₇H₅O₃Ru* + H*, by C–H scission", "outcome": "DFT converged a saddle, which in the learned potential leads from the whole precursor to the products.", "doubts": ["Some of these results are doubtful; see the notes after them."], "values": [{"quantity": "energy of the saddle, from the layer and the gas apart", "eV": {"r²SCAN+rVV10": 1.35, "optB88-vdW": 1.52, "rev-vdW-DF2": 1.57}, "agreement": "The slab's 3 methods with dispersion agree on the sign, and span 0.22 eV, or 16% of r²SCAN+rVV10's value."}, {"quantity": "barrier, from the bound precursor to the saddle", "eV": {"r²SCAN+rVV10": 2.11, "optB88-vdW": 2.38, "rev-vdW-DF2": 2.18}, "agreement": "The slab's 3 methods with dispersion span 0.27 eV, or 13% of r²SCAN+rVV10's value."}, {"quantity": "that top less the same reaction's on the clean face, each from its own reactants apart, in its own cell and at its own best site, which needn't be the same one", "eV": {"r²SCAN+rVV10": 5.26, "optB88-vdW": 4.42, "rev-vdW-DF2": 4.84}, "agreement": "The slab's 3 methods with dispersion agree on the sign, and span 0.84 eV, or 16% of r²SCAN+rVV10's value."}, {"quantity": "reaction energy with all the products on the surface, from the layer and the gas apart", "eV": {"r²SCAN+rVV10": 0.66, "optB88-vdW": 0.92, "rev-vdW-DF2": 0.96}, "agreement": "The slab's 3 methods with dispersion agree on the sign, and span 0.30 eV, or 45% of r²SCAN+rVV10's value."}], "states": [{"state": "the reaction's top", "energy_eV": 1.35, "lengths_Å": {"C154–H159": 1.64, "H159–Ru79": 1.61, "C154–Ru78": 2.42}, "height_of_its_Ru_above_the_undisturbed_layer's_highest_heavy_atom_Å": -0.8, "bonded_neighbours_Å": {"Ru78": "H158 1.93, C154 2.42, 9 Ru at 2.55 to 2.74", "Ru79": "H159 1.61, C154 2.09, 9 Ru at 2.61 to 2.73", "C154": "H158 1.14, C155 1.45, Ru79 2.09, Ru99 2.41, Ru78 2.42", "H159": "Ru79 1.61"}, "bader_charges_e": {"Ru78": 0.12, "Ru79": 0.12, "C154": -0.31, "H159": -0.03}, "moments_muB": {"cell": 0.43, "Ru78": -0.01, "Ru79": 0.0, "C154": -0.01, "H159": 0.0}, "work_function_eV": 4.2, "dipole_e_Å": 0.79}, {"state": "the products on the surface", "energy_eV": 0.66, "lengths_Å": {"C154–H159": 2.71, "H159–Ru79": 1.79, "C154–Ru78": 2.28}, "height_of_its_Ru_above_the_undisturbed_layer's_highest_heavy_atom_Å": -1.2, "bonded_neighbours_Å": {"Ru78": "H158 1.80, C154 2.28, 9 Ru at 2.52 to 2.74", "Ru79": "H159 1.79, C154 2.08, 9 Ru at 2.61 to 2.75", "C154": "H158 1.17, C155 1.46, Ru79 2.08, Ru99 2.21, Ru78 2.28", "H159": "Ru79 1.79, Ru80 1.80"}, "bader_charges_e": {"Ru78": 0.14, "Ru79": 0.23, "C154": -0.38, "H159": -0.25}, "work_function_eV": 3.74, "dipole_e_Å": 1.2}], "notes_on_the_results": {"doubts": ["The search moved inhibitors by up to 1.6 Å across the face, and the energies include that. No barrier to those moves was calculated, so the layer may block more than this shows."]}}, {"sort": "an attack at a lone pair of the inhibitor's O", "equation": "[C₇H₅O]* + Ru(tmm)(CO)₃ → [C₇H₅O]Ru(tmm)(CO)₂* + CO", "outcome": "DFT converged a saddle. On the way in between the inhibitors, the potential found no hump that lay above both its own top of the reaction and a level 1.1 eV under the gas.", "doubts": ["Some of these results are doubtful; see the notes after them."], "values": [{"quantity": "energy of the saddle, from the layer and the gas apart", "eV": {"r²SCAN+rVV10": 1.02, "optB88-vdW": 0.84, "rev-vdW-DF2": 1.16}, "agreement": "The slab's 3 methods with dispersion agree on the sign, and span 0.32 eV, or 31% of r²SCAN+rVV10's value."}, {"quantity": "barrier, from the bound precursor to the saddle", "eV": {"r²SCAN+rVV10": 1.78, "optB88-vdW": 1.7, "rev-vdW-DF2": 1.78}, "agreement": "The slab's 3 methods with dispersion span 0.08 eV, or 4% of r²SCAN+rVV10's value."}, {"quantity": "reaction energy with all the products on the surface, from the layer and the gas apart", "eV": {"r²SCAN+rVV10": 0.52, "optB88-vdW": 0.35, "rev-vdW-DF2": 0.69}, "agreement": "The slab's 3 methods with dispersion agree on the sign, and span 0.34 eV, or 65% of r²SCAN+rVV10's value."}, {"quantity": "reaction energy with its last product in the gas, from the layer and the gas apart", "eV": {"r²SCAN+rVV10": 0.72, "optB88-vdW": 0.6, "rev-vdW-DF2": 0.86}, "agreement": "The slab's 3 methods with dispersion agree on the sign, and span 0.26 eV, or 36% of r²SCAN+rVV10's value."}], "states": [{"state": "the reaction's top", "energy_eV": 1.02, "lengths_Å": {"Ru153–O127": 2.83, "Ru153–C164": 2.87}, "height_of_its_Ru_above_the_undisturbed_layer's_highest_heavy_atom_Å": -0.5, "bonded_neighbours_Å": {"O127": "C128 1.30, Ru83 2.22", "Ru153": "C168 1.87, C166 1.88, C155 2.08, C157 2.13, C156 2.26, C154 2.29", "C164": "O165 1.13"}, "bader_charges_e": {"O127": -1.17, "Ru153": 0.87, "C164": 1.14}, "work_function_eV": 4.08, "dipole_e_Å": 0.9}, {"state": "the products on the surface", "energy_eV": 0.52, "lengths_Å": {"Ru153–O127": 2.29, "Ru153–C164": 6.02}, "height_of_its_Ru_above_the_undisturbed_layer's_highest_heavy_atom_Å": -1.0, "bonded_neighbours_Å": {"O127": "C128 1.31, Ru83 2.24, Ru153 2.29", "Ru153": "C168 1.87, C166 1.88, C155 2.07, C157 2.16, C156 2.25, C154 2.26, O127 2.29", "C164": "O165 1.13"}, "bader_charges_e": {"O127": -1.18, "Ru153": 0.91, "C164": 1.21}, "work_function_eV": 4.21, "dipole_e_Å": 0.78}, {"state": "the surface without what leaves", "energy_eV": 0.72, "lengths_Å": {"Ru153–O127": 2.29}, "height_of_its_Ru_above_the_undisturbed_layer's_highest_heavy_atom_Å": -1.0, "bonded_neighbours_Å": {"O127": "C128 1.31, Ru83 2.24, Ru153 2.29", "Ru153": "C168 1.87, C166 1.89, C155 2.07, C157 2.16, C156 2.25, C154 2.25, O127 2.29"}, "bader_charges_e": {"O127": -1.18, "Ru153": 0.91}, "work_function_eV": 4.2, "dipole_e_Å": 0.8}], "positions_Å": {"the reaction's top": "Ru83 5.41 3.07 12.35; O127 6.07 3.11 14.47; C128 7.12 3.69 13.97; Ru153 5.94 3.21 17.29; C154 6.66 1.10 17.84; C155 5.27 1.37 17.99; C156 4.49 1.53 16.82; C157 4.99 2.37 19.00; H158 7.29 1.08 18.72; H159 6.99 0.53 16.99; H160 3.45 1.82 16.92; H161 4.76 1.01 15.91; H162 3.96 2.69 19.14; H163 5.60 2.38 19.90; C164 8.65 2.84 16.42; O165 9.57 2.74 17.07; C166 7.15 4.28 18.26; O167 7.79 4.91 18.97; C168 4.76 4.65 17.10; O169 4.00 5.52 17.12"}, "notes_on_the_results": {"doubts": ["Its saddle wasn't followed down to the reactants and the products."]}}], "rates": {"celsius": [150, 250, 350], "gas_pressure_Pa": 10, "log10_collisions_with_a_site_per_second": [4.2, 4.2, 4.1], "the_whole_molecule": {"vibrations": "estimated", "entropy_of_adsorption_J_per_mol_K_at_250_C_and_1_bar": -184, "desorption": {"log10_prefactor_per_second_at_250_C": 17.6, "arrhenius_activation_energy_eV_at_250_C": {"r²SCAN+rVV10": 0.65, "rev-vdW-DF2": 0.5, "optB88-vdW": 0.74}, "log10_rate_constant_per_second": {"r²SCAN+rVV10": [9.8, 11.3, 12.3], "rev-vdW-DF2": [11.6, 12.7, "at once"], "optB88-vdW": [8.7, 10.4, 11.5], "spread": [2.9, 2.3, null]}}, "log10_share_of_sites_taken_if_it_did_not_react": {"r²SCAN+rVV10": [-5.6, -7.2, -8.2], "rev-vdW-DF2": [-7.3, -8.6, -9.4], "optB88-vdW": [-4.5, -6.2, -7.4], "spread": [2.8, 2.4, 2.0]}}, "reactions": [{"equation": "Ru(tmm)(CO)₃ → Ru(tmm)(CO)₂* + CO*"}, {"equation": "Ru(tmm)(CO)₃ → C₇H₅O₃Ru* + H*, by C–H scission", "note": "By r²SCAN+rVV10 at 150 °C its H could return within a second, so its rate holds only if that H is carried off.", "vibrations": "estimated", "over_its_transition_state_from_the_bound_molecule": {"log10_prefactor_per_second_at_250_C": 11.4, "log10_rate_constant_per_second": {"r²SCAN+rVV10": [-11.2, -6.9, -4.0], "rev-vdW-DF2": [-12.0, -7.6, -4.5], "optB88-vdW": [-14.4, -9.5, -6.1], "spread": [3.2, 2.6, 2.1]}}, "log10_rate_per_site_per_second_if_it_were_the_only_reaction": {"r²SCAN+rVV10": [-16.8, -14.1, -12.2], "rev-vdW-DF2": [-19.4, -16.1, -13.9], "optB88-vdW": [-18.9, -15.7, -13.5], "spread": [2.6, 2.0, 1.7]}}, {"equation": "[C₇H₅O]* + Ru(tmm)(CO)₃ → [C₇H₅O]Ru(tmm)(CO)₂* + CO, where the inhibitor's group is in square brackets", "vibrations": "estimated", "over_its_transition_state_from_the_bound_molecule": {"log10_prefactor_per_second_at_250_C": 12.8, "arrhenius_activation_energy_eV_at_250_C": {"r²SCAN+rVV10": 1.67, "rev-vdW-DF2": 1.66, "optB88-vdW": 1.59}, "log10_rate_constant_per_second": {"r²SCAN+rVV10": [-7.0, -3.2, -0.7], "rev-vdW-DF2": [-7.0, -3.2, -0.6], "optB88-vdW": [-6.1, -2.5, 0.0], "spread": [0.9, 0.7, 0.7]}}, "log10_reverse_rate_constant_per_second": {"r²SCAN+rVV10": [6.4, 7.5, 8.3], "rev-vdW-DF2": [6.7, 7.8, 8.5], "optB88-vdW": [6.5, 7.6, 8.4], "spread": [0.3, 0.3, 0.2]}, "desorption_of_its_by_product": "at once", "log10_chance_that_a_colliding_molecule_reacts_before_it_leaves": {"r²SCAN+rVV10": [-16.9, -14.6, -13.0], "rev-vdW-DF2": [-18.5, -15.9, -14.1], "optB88-vdW": [-14.8, -12.9, -11.6], "spread": [3.7, 3.0, 2.5]}, "log10_rate_per_site_per_second_if_it_were_the_only_reaction": {"r²SCAN+rVV10": [-12.7, -10.4, -8.8], "rev-vdW-DF2": [-14.3, -11.8, -10.0], "optB88-vdW": [-10.6, -8.7, -7.4], "spread": [3.7, 3.1, 2.6]}}]}}, "on_the_layer_with_one_molecule_missing": {"the_layer_alone": {"room_above_the_roomiest_site_Å": 3.1, "work_function_eV": 4.04, "dipole_e_Å": 0.95}, "binding": {"value": {"quantity": "adsorption energy of the whole precursor, which is negative where it binds", "eV": {"r²SCAN+rVV10": -0.81, "optB88-vdW": -0.87, "rev-vdW-DF2": -0.65}, "agreement": "The slab's 3 methods with dispersion agree on the sign, and span 0.22 eV, or 27% of r²SCAN+rVV10's value."}, "held_by": "no bond or hydrogen bond, going by distances", "shortest_distances_Å": {"its H to the face's Ru": 2.73}, "height_of_its_Ru_above_the_undisturbed_layer's_highest_heavy_atom_Å": 2.8, "bader_charge_of_the_bound_molecule_e": -0.06, "notes_on_the_results": {"doubts": ["The whole precursor binds more strongly once it has entered between the inhibitors, which is listed as a reaction."]}}, "reactions": [{"sort": "scission of its Ru–CO bond", "equation": "Ru(tmm)(CO)₃ → Ru(tmm)(CO)₂* + CO*"}, {"sort": "scission of one of its C–H bonds", "equation": "Ru(tmm)(CO)₃ → C₇H₅O₃Ru* + H*, by C–H scission"}, {"sort": "an attack at a lone pair of the inhibitor's O", "equation": "[C₇H₅O]* + Ru(tmm)(CO)₃ → [C₇H₅O]Ru(tmm)(CO)₂* + CO", "outcome": "DFT converged a saddle, which in the learned potential leads from the whole precursor to the products. On the way in between the inhibitors, the potential found no hump that lay above both its own top of the reaction and a level 1.1 eV under the gas.", "values": [{"quantity": "energy of the saddle, from the layer and the gas apart", "eV": {"r²SCAN+rVV10": 0.93, "optB88-vdW": 0.81, "rev-vdW-DF2": 1.09}, "agreement": "The slab's 3 methods with dispersion agree on the sign, and span 0.28 eV, or 30% of r²SCAN+rVV10's value."}, {"quantity": "barrier, from the bound precursor to the saddle", "eV": {"r²SCAN+rVV10": 1.74, "optB88-vdW": 1.68, "rev-vdW-DF2": 1.74}, "agreement": "The slab's 3 methods with dispersion span 0.06 eV, or 3% of r²SCAN+rVV10's value."}, {"quantity": "reaction energy with all the products on the surface, from the layer and the gas apart", "eV": {"r²SCAN+rVV10": -1.14, "optB88-vdW": -1.04, "rev-vdW-DF2": -0.84}, "agreement": "The slab's 3 methods with dispersion agree on the sign, and span 0.30 eV, or 26% of r²SCAN+rVV10's value."}, {"quantity": "reaction energy with its last product in the gas, from the layer and the gas apart", "eV": {"r²SCAN+rVV10": 0.81, "optB88-vdW": 0.72, "rev-vdW-DF2": 0.95}, "agreement": "The slab's 3 methods with dispersion agree on the sign, and span 0.23 eV, or 28% of r²SCAN+rVV10's value."}], "states": [{"state": "the reaction's top", "energy_eV": 0.93, "lengths_Å": {"Ru140–O114": 2.68, "Ru140–C151": 2.71}, "height_of_its_Ru_above_the_undisturbed_layer's_highest_heavy_atom_Å": 2.5, "bonded_neighbours_Å": {"O114": "C115 1.31, Ru96 2.15", "Ru140": "C153 1.88, C155 1.88, C142 2.08, C144 2.14, C141 2.28, C143 2.29", "C151": "O152 1.14"}, "bader_charges_e": {"O114": -1.15, "Ru140": 0.89, "C151": 1.08}, "work_function_eV": 4.17, "dipole_e_Å": 0.83}, {"state": "the products on the surface", "energy_eV": -1.14, "lengths_Å": {"Ru140–O114": 2.36, "Ru140–C151": 4.33}, "height_of_its_Ru_above_the_undisturbed_layer's_highest_heavy_atom_Å": 2.3, "bonded_neighbours_Å": {"O114": "C115 1.31, Ru96 2.26, Ru140 2.36", "Ru140": "C153 1.87, C155 1.88, C142 2.07, C144 2.15, C143 2.26, C141 2.27, O114 2.36", "C151": "O152 1.16, Ru100 1.87"}, "bader_charges_e": {"O114": -1.17, "Ru140": 0.9, "C151": 0.85}, "work_function_eV": 4.58, "dipole_e_Å": 0.47}, {"state": "the surface without what leaves", "energy_eV": 0.81, "lengths_Å": {"Ru140–O114": 2.29}, "height_of_its_Ru_above_the_undisturbed_layer's_highest_heavy_atom_Å": 2.1, "bonded_neighbours_Å": {"O114": "C115 1.31, Ru96 2.21, Ru140 2.29", "Ru140": "C153 1.87, C155 1.88, C142 2.07, C144 2.15, C141 2.26, C143 2.28, O114 2.29"}, "bader_charges_e": {"O114": -1.18, "Ru140": 0.91}, "work_function_eV": 4.41, "dipole_e_Å": 0.62}]}, {"sort": "the whole precursor's entry between the inhibitors, to bind there", "equation": "Ru(tmm)(CO)₃ → Ru(tmm)(CO)₃*, between the inhibitors"}], "rates": {"celsius": [150, 250, 350], "gas_pressure_Pa": 10, "log10_collisions_with_a_site_per_second": [4.2, 4.2, 4.1], "the_whole_molecule": {"vibrations": "estimated", "entropy_of_adsorption_J_per_mol_K_at_250_C_and_1_bar": -184, "desorption": {"log10_prefactor_per_second_at_250_C": 17.6, "arrhenius_activation_energy_eV_at_250_C": {"r²SCAN+rVV10": 0.7, "rev-vdW-DF2": 0.54, "optB88-vdW": 0.75}, "log10_rate_constant_per_second": {"r²SCAN+rVV10": [9.2, 10.9, 11.9], "rev-vdW-DF2": [11.1, 12.4, "at once"], "optB88-vdW": [8.6, 10.3, 11.5], "spread": [2.5, 2.1, null]}}, "log10_share_of_sites_taken_if_it_did_not_react": {"r²SCAN+rVV10": [-5.0, -6.7, -7.8], "rev-vdW-DF2": [-6.9, -8.2, -9.1], "optB88-vdW": [-4.4, -6.1, -7.3], "spread": [2.5, 2.1, 1.8]}}, "reactions": [{"equation": "Ru(tmm)(CO)₃ → Ru(tmm)(CO)₂* + CO*"}, {"equation": "Ru(tmm)(CO)₃ → C₇H₅O₃Ru* + H*, by C–H scission"}, {"equation": "[C₇H₅O]* + Ru(tmm)(CO)₃ → [C₇H₅O]Ru(tmm)(CO)₂* + CO, where the inhibitor's group is in square brackets", "vibrations": "estimated", "over_its_transition_state_from_the_bound_molecule": {"log10_prefactor_per_second_at_250_C": 12.7, "log10_rate_constant_per_second": {"r²SCAN+rVV10": [-6.7, -3.0, -0.5], "rev-vdW-DF2": [-6.7, -3.0, -0.5], "optB88-vdW": [-5.9, -2.4, 0.1], "spread": [0.8, 0.6, 0.6]}}, "log10_rate_per_site_per_second_if_it_were_the_only_reaction": {"r²SCAN+rVV10": [-11.7, -9.7, -8.3], "rev-vdW-DF2": [-13.6, -11.2, -9.5], "optB88-vdW": [-10.3, -8.5, -7.3], "spread": [3.3, 2.7, 2.2]}}, {"equation": "Ru(tmm)(CO)₃ → Ru(tmm)(CO)₃*, between the inhibitors"}]}}, "run_times": ["annealing of the layer with the learned potential PET-MAD and D3(BJ), 2 runs (139 to 152 atoms): 424 to 510 s each on 16 vCPUs (AMD EPYC).", "search for the precursor's poses on the layer with the learned potential PET-MAD and D3(BJ), 2 runs (156 to 169 atoms): 961 to 1,532 s each on 16 vCPUs (AMD EPYC, Intel Xeon).", "search for the precursor's reaction in the layer with the learned potential PET-MAD and D3(BJ), 6 runs (156 to 169 atoms): 1,884 to 4,363 s each on 16 vCPUs (AMD EPYC, Intel Xeon).", "r²SCAN+rVV10 relaxation of a molecule in the DFT code, with the learned potential PET-MAD choosing the steps, 2 runs (2 to 17 atoms): 14 to 42 s each on 8 vCPUs (AMD EPYC).", "r²SCAN+rVV10 single point of a molecule in the DFT code, with a search for lower electronic states, 2 runs (2 to 17 atoms): 18 to 45 s each on 8 vCPUs (AMD EPYC).", "r²SCAN+rVV10 relaxation, with the learned potential PET-MAD choosing the steps, 22 runs (139 to 169 atoms): 73 to 2,329 s each on 16 vCPUs (AMD EPYC, Intel Xeon).", "anneals by molecular dynamics, and relaxations with a learned potential, and not DFT, 13 runs (156 to 169 atoms): 57 to 200 s each on one shared H100.", "r²SCAN+rVV10 single point, with a search for lower electronic states, 22 runs (139 to 169 atoms): 1,638 to 5,698 s each on 16 vCPUs (AMD EPYC, Intel Xeon).", "r²SCAN+rVV10 search for a saddle in the DFT code, with the learned potential PET-MAD choosing the steps, 9 runs (156 to 169 atoms): 862 to 3,467 s each on 16 vCPUs (Intel Xeon).", "r²SCAN+rVV10 held relaxation, with the learned potential PET-MAD choosing the steps, 3 runs (156 to 169 atoms): 349 to 1,449 s each on 16 vCPUs (AMD EPYC, Intel Xeon).", "rev-vdW-DF2 single point, with a search for lower electronic states, 20 runs (139 to 169 atoms): 794 to 2,926 s each on 16 vCPUs (AMD EPYC, Intel Xeon).", "optB88-vdW single point, with a search for lower electronic states, 20 runs (139 to 169 atoms): 831 to 3,341 s each on 16 vCPUs (AMD EPYC, Intel Xeon).", "rev-vdW-DF2 single point of a molecule in the DFT code, with a search for lower electronic states, 2 runs (2 to 17 atoms): 12 to 36 s each on 8 vCPUs (AMD EPYC).", "optB88-vdW single point of a molecule in the DFT code, with a search for lower electronic states, 2 runs (2 to 17 atoms): 10 to 38 s each on 8 vCPUs (AMD EPYC).", "rev-vdW-DF2 single point, with a search for lower electronic states (169 atoms): 303 s on 32 vCPUs (AMD EPYC).", "optB88-vdW single point, with a search for lower electronic states (169 atoms): 282 s on 32 vCPUs (AMD EPYC).", "r²SCAN+rVV10 relaxation, with the learned potential PET-MAD choosing the steps (156 atoms): 1,930 s on 32 vCPUs (Intel Xeon).", "r²SCAN+rVV10 single point, with a search for lower electronic states (156 atoms): 1,127 s on 32 vCPUs (Intel Xeon)."]}